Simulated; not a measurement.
{"property": "XPS core-level shifts at a defect", "host": "Hf₀.₅Zr₀.₅O₂ in hafnia's polar orthorhombic form, with Hf and Zr in alternate (001) planes", "formula": "HfZrO4", "space_group": "Pc", "defect": "F on a site of O next to N on a site of O", "symbol": "F_O–N_O(-2)", "charge": -2, "series": ["Core-level shifts of F in Hf₀.₅Zr₀.₅O₂ in hafnia's polar orthorhombic form, with Hf and Zr in alternate (001) planes", "Core-level shifts of N in Hf₀.₅Zr₀.₅O₂ in hafnia's polar orthorhombic form, with Hf and Zr in alternate (001) planes", "Core-level shifts of the host's atoms around a guest on a site of O next to N on a site of O in Hf₀.₅Zr₀.₅O₂ in hafnia's polar orthorhombic form, with Hf and Zr in alternate (001) planes"], "method": "Every value is calculated by DFT, and not measured, in the plane-wave PAW program VASP 6.6.1. The cell has 144 sites, on a lattice from r²SCAN in our DFT code, with one mean-value k-point, a cutoff of 410 eV and the PAW files F, Hf_sv_GW, N, O and Zr_sv. The start is the lowest state of this charge in an earlier search of many sites, shapes and spins, in r²SCAN and HSE06. Its relaxation is in the meta-GGA r²SCAN, as a closed shell. That state's bonds, charges and core levels are used to choose at most three atoms, within 5.5 Å of the defect. On that structure, r²SCAN, the screened hybrid HSE06 and the GGA PBEsol give each one's binding energy as the difference of two total energies (ΔSCF), without and with a whole core hole. Its electron leaves the cell, the valence electrons relax, and the atoms and the other core electrons are held. The hole has no spin, and there is no spin–orbit coupling. Such an energy holds a constant of the PAW file, so only its shift is given, from a reference in the same supercell. Our own code aligns each cell with the perfect one by its far atoms' core levels, and takes out the potential of a charged defect's images, as Kumagai and Oba's point charges (Phys. Rev. B 89, 195205) in the crystal's calculated static permittivity. Bader charges are from critic2, with the smooth valence density summed in the whole density's basins, so they can differ from all-electron ones. The warm-ups start from neutral atoms' density, which in a charged cell draws a harmless warning from VASP's mixer (BRMIX).", "definitions": "A positive shift is to a higher binding energy. It's that between two peaks of one sample, with one Fermi level, in the limit of few defects. A defect that moves the Fermi level also moves all the peaks together, which isn't counted. A charged defect's own potential is counted, with no screening by free carriers or by a nearby defect of the other sign. The initial-state part is from the Kohn–Sham core level in the ground state, and the screening part is the rest, which is negative where the electrons screen the hole better than at the reference. The final state is the one that an SCF with a closed shell reached, and there are no satellites, widths or intensities. Few atoms lie beside a dilute defect, so a shift doesn't show that its peak could be seen. A small v is a vacancy.", "lab_check": "This method missed its lab check, whose mark was a mean miss of 25%. On 36 shifts of a host's atom with one or two known bonds changed, r²SCAN's mean miss was 0.63 eV, or 56% of the measured shifts' mean size (59% in HSE06 and 52% in PBEsol). Of the 34 that were measured at 0.3 eV or more, it gave 33 the right sign and 1 almost no shift, but it gave the smaller shift of Si–H in silicon the wrong sign. All are lines of O, C, Si, Ge or As, so no metal's line was checked, and none was measured at a lone defect in a bulk crystal. They are of the same bond at a surface, at an interface or in a film, where its strain, screening and charge differ. Our shift was too large in 13 of the 14 where our defect was charged (mostly O–H), and too small in 15 of the 22 where it was neutral. On 6 shifts between two forms of a guest, mostly in heavily doped or implanted samples, r²SCAN's mean miss was 2.55 eV (89%), with every sign right. Most of that miss is from two shifts in SiO₂ between forms of opposite charge, which it made about 2.5 times too large.", "known_error": "In our tests in r²SCAN, a cell about twice as large moved 35 shifts at 16 charged defects by a mean 0.02 eV (1.5% of their mean size) and at most 0.08, and 12 shifts at 6 neutral ones by a mean 0.04 eV (6%) and at most 0.15, at a deep defect in silicon. A cutoff of 600 eV with harder PAW files for the light elements moved 20 shifts by a mean 0.01 eV (0.7%). Like atoms' core levels in the perfect cells differ by up to 0.04 eV, and mostly by under 0.01, so a shift of under 0.1 eV means little. Searching 61 defects again, with three times the random moves, found a lower state at 7 of their 183 stable charges (4%).", "lines": [{"line": "F 1s", "atom": "F1", "which": "the defect's own F", "neighbours_in_r²SCAN": "2 Zr at 2.23 to 2.28 Å, 1 Hf at 2.24 Å, 6 O at 2.49 to 2.83 Å and 1 N at 2.83 Å", "Bader_charge_in_r²SCAN_e": -0.82, "against": "the line of F_O(+1) in the same crystal", "note": "With the hole the far atoms feel only part of the charge that they do of a hole in the perfect crystal (72% in r²SCAN and 66% in PBEsol). So some charge may have fallen towards that hole, or another final state may lie close by, and this shift is less sure.", "shift_eV": {"r²SCAN": -0.62, "HSE06": -0.62, "PBEsol": -0.59}, "agreement_between_methods": "The three methods agree on the sign. They span 0.03 eV, or 5% of their mean size.", "parts_in_r²SCAN_eV": {"initial_state": -0.53, "screening": -0.09}, "alignment_and_images_included_in_r²SCAN_eV": -0.35, "reference_sites_in_r²SCAN": [{"neighbours": "2 Hf at 2.14 to 2.28 Å, 1 Zr at 2.32 Å and 5 O at 2.49 to 2.73 Å", "Bader_charge_e": -0.81}]}, {"line": "N 1s", "atom": "N2", "which": "the defect's own N", "neighbours_in_r²SCAN": "2 Zr at 2.12 to 2.13 Å, 2 Hf at 2.12 to 2.16 Å and 3 O at 2.59 to 2.69 Å", "Bader_charge_in_r²SCAN_e": -1.7, "against": "the line of N_O(-1) in the same crystal", "shift_eV": {"r²SCAN": -0.02, "HSE06": -0.05, "PBEsol": -0.02}, "agreement_between_methods": "The three methods agree that it's within 0.1 eV of zero. They span 0.03 eV.", "parts_in_r²SCAN_eV": {"initial_state": 0.04, "screening": -0.06}, "alignment_and_images_included_in_r²SCAN_eV": -0.08, "reference_sites_in_r²SCAN": [{"neighbours": "2 Hf at 2.09 to 2.18 Å, 2 Zr at 2.10 to 2.17 Å and 4 O at 2.57 to 2.69 Å", "Bader_charge_e": -1.66}]}, {"line": "Zr 3d", "atom": "Zr5", "which": "the Zr whose bonds the defect changes most, or one of several such, which is on or near a site of its own, 2.1 Å from the nearest part of the defect", "neighbours_in_r²SCAN": "5 O at 2.11 to 2.29 Å, 1 N at 2.13 Å and 1 F at 2.23 Å", "Bader_charge_in_r²SCAN_e": 2.48, "against": "the line of Zr in the perfect crystal", "shift_eV": {"r²SCAN": -1.69, "HSE06": -1.89, "PBEsol": -1.51}, "agreement_between_methods": "The three methods agree on the sign. They span 0.38 eV, or 22% of their mean size.", "parts_in_r²SCAN_eV": {"initial_state": -0.77, "screening": -0.92}, "alignment_and_images_included_in_r²SCAN_eV": -0.21, "reference_sites_in_r²SCAN": [{"neighbours": "7 O at 2.04 to 2.26 Å", "Bader_charge_e": 2.67}]}], "structure_in_r²SCAN": {"shape": "One F lies on a 3-fold site of O, with 2 Zr at 2.23 to 2.28 Å, 1 Hf at 2.24 Å, 6 O at 2.49 to 2.83 Å and 1 N at 2.83 Å. One N lies on a 4-fold site of O, with 2 Zr at 2.12 to 2.13 Å, 2 Hf at 2.12 to 2.16 Å and 3 O at 2.59 to 2.69 Å. Those two atoms are 2.83 Å apart. Of the host's other atoms, these have drawn together: Hf–O from 3.28 to 2.40 Å. The site of O that holds F is of kind 4 of 4, which has 2 Zr at 2.04 to 2.16 Å and 1 Hf at 2.13 Å in the perfect crystal. The site of O that holds N is of kind 1 of 4, which has 2 Hf at 2.12 to 2.24 Å and 2 Zr at 2.15 to 2.26 Å in the perfect crystal.", "largest_force_eV_per_Å": 0.03, "triplet_above_the_closed_shell_at_this_structure_and_k_point_eV": 0.85, "nearest_and_most_shifted_atoms": {"columns": "atom, x, y and z (Å from the defect's middle), Bader charge (e), and initial-state shift (eV; F 1s, Hf 4f, N 1s, O 1s and Zr 3d) from its own site in the perfect crystal, or for one of the defect's own atoms from its reference", "rows": ["F1 -0.336 -1.343 0.294 -0.82 -0.53", "N2 0.336 1.343 -0.294 -1.70 +0.04", "Hf3 1.765 0.390 -1.532 +2.61 -0.47", "Zr4 1.267 2.707 1.041 +2.23 -1.23", "Zr5 -1.179 0.590 1.006 +2.48 -0.77", "Hf6 -0.759 2.661 -1.604 +2.60 -0.43", "Hf7 -0.835 -2.410 -1.613 +2.65 +0.04", "Zr8 1.554 -2.378 1.050 +2.65 -0.11", "O9 0.452 -3.632 -0.278 -1.35 -0.11", "O10 0.247 1.316 -2.884 -1.34 -0.18", "O11 -2.890 -0.628 0.246 -1.33 -0.24", "O12 -2.310 1.829 -0.333 -1.35 -0.22", "O13 0.294 1.178 2.395 -1.36 -0.33", "O14 2.290 -0.697 0.249 -1.32 -0.19", "O15 -2.159 -3.325 -0.261 -1.35 -0.11", "O16 -0.008 4.077 -0.239 -1.35 -0.26", "O17 2.879 1.712 2.250 -1.35 -0.44", "Hf18 -0.802 2.686 3.466 +2.37 -0.71", "Zr19 -1.114 5.199 1.090 +2.48 -0.45", "O20 0.514 6.541 -0.292 -1.31 -0.50"]}, "references": {"F_O(+1)": "One F lies on a 3-fold site of O, with 2 Hf at 2.14 to 2.28 Å, 1 Zr at 2.32 Å and 5 O at 2.49 to 2.73 Å. The site of O that holds F is of kind 3 of 4, which has 2 Hf at 2.04 to 2.13 Å and 1 Zr at 2.17 Å in the perfect crystal.", "N_O(-1)": "One N lies on a 4-fold site of O, with 2 Hf at 2.09 to 2.18 Å, 2 Zr at 2.10 to 2.17 Å and 4 O at 2.57 to 2.69 Å. The site of O that holds N is of kind 1 of 4, which has 2 Hf at 2.12 to 2.24 Å and 2 Zr at 2.15 to 2.26 Å in the perfect crystal."}, "primitive_cell_Å": ["0.0000 5.0511 0.0000", "-0.0077 0.0000 5.0781", "5.2654 0.0000 -0.0080"], "supercell_matrix": [[-2, 1, -1], [1, -2, -1], [-1, -2, 1]], "nearest_image_Å": 12.5}, "run_times": ["r²SCAN relaxation in VASP, with core levels and a triplet's single point, 3 runs (144 atoms): 876 to 1,362 s each on 16 vCPUs (AMD EPYC).", "r²SCAN relaxation of the perfect cell in VASP, with core levels (144 atoms): 748 s on 16 vCPUs (AMD EPYC).", "r²SCAN single point in VASP, and its Bader charges in critic2, 4 runs (144 atoms): 203 to 322 s each on 16 vCPUs (AMD EPYC, Intel Xeon).", "r²SCAN single points without a core hole and with each, in VASP, from a semilocal warm-up, 5 runs (144 atoms): 449 to 1,171 s each on 16 vCPUs (AMD EPYC, Intel Xeon).", "HSE06 single point without a core hole, in VASP, from a semilocal warm-up, 4 runs (144 atoms): 1,034 to 1,847 s each on 16 vCPUs (AMD EPYC, Intel Xeon).", "HSE06 single point with a core hole, in VASP, from a semilocal warm-up, 10 runs (144 atoms): 953 to 1,687 s each on 16 vCPUs (AMD EPYC, Intel Xeon).", "PBEsol single points without a core hole and with each, in VASP, from a semilocal warm-up, 5 runs (144 atoms): 162 to 650 s each on 16 vCPUs (AMD EPYC, Intel Xeon).", "PBEsol single point without a core hole, in VASP, from a semilocal warm-up (144 atoms): 122 s on 16 vCPUs (AMD EPYC)."]}